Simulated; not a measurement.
{"material": "P6/mmm LaGa₂(0001) on Pnma GeSe(001)", "family": "metals on semiconductors and insulators", "design": {"substrate": "GeSe", "film": "LaGa2", "fit": 1}, "method": "One abrupt interface between two stoichiometric slabs in vacuum, at 0 K, with the film strained to the substrate. Indices are on the axes of each space group's standard setting. Each crystal was relaxed beforehand in r²SCAN+rVV10 in VASP. The learned potential PET-MAD ranked its faces and endings, and with D3 chose the arrangement, and but for magnetic metals and some other magnets set the film's thinning and inner displacements and each slab's far face, which DFT holds as they are. r²SCAN+rVV10 in our DFT code (PAW, 480 eV, dipole correction) relaxed up to 6 Å on each side of the interface, and the same atoms of each slab alone, for up to three pairs of endings. The values are those of the pair with the highest work of separation less the cost of its two cuts, which is the potential's less what the bare slabs gain in DFT. Band edges are those of the unstrained bulk crystals in HSE06, plus any spin–orbit shift from r²SCAN in VASP, lined up by the atoms' potentials in each slab's middle, and followed to the interface along any field there.", "check_against_measurements": {"summary": "The barriers were compared with published measurements on 249 pairs, whatever face was measured and with a pair's two barriers related by its measured gap, and were 0.45 eV off for electrons and 0.53 for holes (root mean square), with the largest misses on wide gaps. Their differences between two substrates under one metal beat predicting none, though for electrons only narrowly without the gaps of over 5 eV, but those between two metals on one substrate didn't: they were 0.44 eV off against 0.38, though 70% of those measured at 0.2 eV or more had the right sign. The works were compared with those of 62 pairs, mostly from liquid drops on ceramics or glass and then raised by 28% (the median by which the solid metals' calculated surface energies exceed their liquids' measured surface tensions), and were 0.76 J/m² too high on average, most of all on nitrides, SiC and diamond, and their differences were worse than predicting none (1.04 against 0.54 J/m²). The dipole is unchecked. Where two metals' barriers were calculated to differ by 0.65 eV or more, the measured difference was typically a third of that, so a ranking of metals is the calculation's, and may not hold in real contacts. The 25 electron barriers that were calculated at 0.6 eV or less, with 1.5 eV or more for holes, were 0.5 eV too low on average. About a fifth of the library was added after this comparison: most of its magnets, ordered alloys and semimetals, every crystal of over 24 atoms, and those with Pr, Nd or a noble gas. Eleven electron barriers with those metals, seven of them Cr's, were then 0.77 eV off, or 0.43 without Cr on BN, which was 2.2 eV too low. Three more were stopped unfinished.", "properties": {"electron barrier": {"bar": "missed, with an error in a change of substrate of 0.63 eV, against a bar of 0.40 and 1.31 for predicting no change", "least_change_taken_as_resolved": "0.65 eV"}, "hole barrier": {"bar": "missed, with an error in a change of substrate of 0.80 eV, against a bar of 0.40 and 1.71 for predicting no change", "least_change_taken_as_resolved": "0.8 eV"}}, "failed": {"a barrier's change between two metals on one substrate": "an error of 0.44 eV, against a bar of 0.40 and 0.38 for predicting no change", "work of separation": "an error in a change of 1.04 J/m², against a bar of 0.45 and 0.54 for predicting no change"}}, "known_limit": "Against measurements of liquid metals on crystals with a gap, this method's works of separation did worse than predicting no change. They are those of ideal, clean faces, and can be many times the measured ones, above all on diamond, SiC and nitrides.", "warnings": ["Nothing tests how far the two crystals would react in time, or whether this interface could be grown. Other faces, endings or oxygen contents can give very different values."], "caution": "Some of these results are doubtful; see the notes after them.", "substrate": {"formula": "GeSe", "space_group": "Pnma", "lattice_lengths_A": [10.904, 3.785, 4.571], "face": "(001)", "cells_in_the_ending": 1, "outer_planes_before_relaxing": "Ge, Se₂ at 1.8 Å, Ge at 2.3 Å", "on_the_relaxed_bare_face": "each element's outermost atom lies at a depth of 0.0 Å for Ge and 1.2 Å for Se", "hse06_gap_eV": 1.33, "r2scan_rvv10_gap_without_spin_orbit_coupling_eV": 1.04, "spin_orbit_coupling_included": true, "bare_ionisation_energy_eV": 4.86, "bare_electron_affinity_eV": 3.53}, "film": {"formula": "LaGa2", "space_group": "P6/mmm", "lattice_lengths_A": [4.283, 4.283, 4.457], "face": "(0001)", "cells_in_the_ending": 1, "outer_planes_before_relaxing": "La, Ga₂ at 2.2 Å", "on_the_relaxed_bare_face": "each element's outermost atom lies at a depth of 0.0 Å for La and 1.9 Å for Ga", "note": "The lattice lengths are the unstrained crystal's, and the bare levels the strained film's.", "bare_work_function_eV": 3.31}, "fit": "5 cells of LaGa₂(0001) on 2 of GeSe(001), with [1-100] along [010], in 82.6 Å² and 125 atoms; the film is strained by +2.1% and +1.8% in the plane and −2.2% along its normal", "values": {"electron_barrier_eV": 0.68, "hole_barrier_eV": 0.65, "work_of_separation_J_per_m2": 2.12, "shortest_distance_across_A": 2.78, "interface_dipole_eV": -0.9}, "standard_errors": {}, "definitions": {"electron_barrier_eV": "The substrate's conduction edge less the Fermi level.", "hole_barrier_eV": "The Fermi level less the substrate's valence edge.", "work_of_separation_J_per_m2": "The energy to part the interface into two relaxed slabs, with the film still strained.", "shortest_distance_across_A": "The shortest distance between an atom of the substrate and one of the film.", "interface_dipole_eV": "How far joining raises the film's levels against the substrate's, from where a common vacuum level puts them."}, "search": ["the learned potential PET-MAD, with D3's dispersion, relaxed 32 placings of 2 pairs of endings, and has a work of separation of 2.01 J/m² for this one", "GeSe ends, before relaxing and in one cell of its face, in Ge, Se₂ at 1.8 Å, Ge at 2.3 Å", "LaGa₂ ends, before relaxing and in one cell of its face, in La, Ga₂ at 2.2 Å"], "other_endings": ["in the same DFT with LaGa₂ ending in Ga₂, La at 2.2 Å, which ranks 1.53 J/m² behind: electron barrier 0.93 eV, hole barrier 0.41 eV, dipole −0.22 eV and work of separation 0.59 J/m², with a bare work function of 4.23 eV for LaGa₂ and Ga–Ge nearest across (its joined cell's furthest atom, of Se, moved 2.21 Å; less sure, for a rearranged joined cell)"], "bonding": "shortest distance across 2.78 Å (Ga–Ge, the film's atom first); contacts within 1.17 times their covalent radii and 0.7 Å of both atoms' shortest: Ga–Ge 1.2 per nm² at 2.78 Å, La–Ge 8.5 per nm² at 2.80–3.45 Å, La–Se 12.1 per nm² at 2.96–3.18 Å", "structure": {"cell_A": [[-7.571, 0.0, 0.0], [-3.785, -10.904, 0.0], [0.0, 0.0, 48.0]], "symbols": "Ge Se Se Ge Ge Se Se Ge Ge Se Se Ge Ge Se Se Ge Ge Se Se Ge Ge Se Se Ge Ge Se Se Ge Ge Se Se Ge Ge Se Se Ge Ge Se Se Ge Ge Se Se Ge Ge Se Se Ge Ge Se Se Ge Ge Se Se Ge Ge Se Se Ge Ge Se Se Ge Ge Se Se Ge Ge Se Se Ge Ge Se Se Ge Ge Se Se Ge Ga Ga La Ga Ga La Ga Ga La Ga Ga La Ga Ga La Ga Ga La Ga Ga La Ga Ga La Ga Ga La Ga Ga La Ga Ga La Ga Ga La Ga Ga La Ga Ga La Ga Ga La", "substrate_atoms": 80, "positions_from_the_learned_potential_A": [[-4.73, -10.39, 6.59], [-6.62, -9.37, 7.95], [-4.73, -1.71, 7.87], [-6.63, -6.8, 8.41], [-6.63, -1.33, 9.55], [-4.73, -7.1, 10.08], [-6.62, -3.82, 10.16], [-4.73, -9.61, 10.73], [-4.73, -4.09, 11.86], [-6.62, -9.29, 12.42], [-4.73, -1.61, 12.52], [-6.62, -6.8, 13.0], [-6.62, -1.34, 14.22], [-4.73, -7.06, 14.7], [-6.62, -3.84, 14.81], [-4.73, -9.56, 15.29], [-4.73, -4.11, 16.51], [-6.62, -9.29, 16.99], [-4.73, -1.61, 17.09], [-6.62, -6.8, 17.57], [-6.62, -1.34, 18.79], [-4.73, -7.06, 19.27], [-6.62, -3.84, 19.38], [-4.73, -9.56, 19.86], [-4.73, -4.11, 21.08], [-6.62, -9.29, 21.56], [-4.73, -1.61, 21.66], [-6.62, -6.8, 22.14], [-6.62, -1.34, 23.36], [-4.73, -7.06, 23.84], [-6.65, -3.84, 24.07], [-4.72, -9.57, 24.38], [-4.71, -4.06, 25.7], [-6.64, -9.24, 26.21], [-4.7, -1.5, 26.01], [-7.38, -6.86, 27.4], [-6.53, -0.56, 27.48], [-4.89, -9.6, 29.34], [-6.59, -3.89, 28.1], [-5.59, -5.94, 28.98], [-8.52, -10.39, 6.59], [-10.41, -9.37, 7.95], [-0.95, -1.71, 7.87], [-2.84, -6.8, 8.41], [-2.84, -1.33, 9.55], [-8.52, -7.1, 10.08], [-2.84, -3.82, 10.16], [-8.52, -9.61, 10.73], [-8.52, -4.09, 11.86], [-10.41, -9.29, 12.42], [-0.95, -1.61, 12.52], [-2.84, -6.8, 13.0], [-2.84, -1.34, 14.22], [-8.52, -7.06, 14.7], [-2.84, -3.84, 14.81], [-8.52, -9.56, 15.29], [-8.52, -4.11, 16.51], [-10.41, -9.29, 16.99], [-0.95, -1.61, 17.09], [-2.84, -6.8, 17.57], [-2.84, -1.34, 18.79], [-8.52, -7.06, 19.27], [-2.84, -3.84, 19.38], [-8.52, -9.56, 19.86], [-8.52, -4.11, 21.08], [-10.41, -9.29, 21.56], [-0.95, -1.61, 21.66], [-2.84, -6.8, 22.14], [-2.84, -1.34, 23.36], [-8.52, -7.06, 23.84], [-2.84, -3.82, 23.91], [-8.42, -9.57, 24.34], [-8.59, -4.12, 25.69], [-10.34, -9.3, 26.01], [-0.97, -1.5, 26.26], [-3.83, -7.67, 28.08], [-2.92, -0.6, 27.57], [-8.96, -7.77, 29.27], [-3.25, -3.42, 29.03], [-8.56, -3.28, 29.82], [-5.03, -9.94, 41.41], [-7.55, -1.21, 41.41], [-10.07, -9.93, 39.62], [-5.03, -9.93, 37.47], [-7.55, -1.21, 37.47], [-10.06, -9.95, 35.35], [-5.02, -9.94, 33.4], [-7.56, -1.21, 33.03], [-10.1, -9.93, 31.05], [-5.03, -1.21, 41.41], [-3.77, -3.39, 41.41], [-2.5, -1.2, 39.62], [-5.03, -1.21, 37.47], [-3.77, -3.39, 37.47], [-2.51, -1.2, 35.31], [-5.02, -1.21, 33.04], [-3.75, -3.39, 33.29], [-2.51, -1.01, 30.88], [-5.03, -5.57, 41.41], [-3.77, -7.76, 41.41], [-2.5, -5.57, 39.62], [-5.03, -5.57, 37.47], [-3.77, -7.75, 37.47], [-2.5, -5.56, 35.34], [-5.03, -5.59, 33.36], [-3.77, -7.78, 33.04], [-2.6, -5.62, 31.01], [-1.24, -3.39, 41.41], [-7.55, -5.57, 41.41], [-6.28, -3.39, 39.62], [-1.24, -3.39, 37.47], [-7.55, -5.57, 37.47], [-6.3, -3.36, 35.31], [-1.24, -3.38, 33.22], [-7.57, -5.55, 33.07], [-6.03, -3.48, 31.01], [-8.81, -7.76, 41.41], [-7.55, -9.94, 41.41], [-6.28, -7.75, 39.62], [-8.81, -7.75, 37.47], [-7.55, -9.93, 37.47], [-6.28, -7.75, 35.36], [-8.84, -7.75, 33.41], [-7.56, -9.93, 33.08], [-6.41, -7.76, 31.12]], "relaxed_positions_A": [[-4.73, -10.39, 6.59], [-6.62, -9.37, 7.95], [-4.73, -1.71, 7.87], [-6.63, -6.8, 8.41], [-6.63, -1.33, 9.55], [-4.73, -7.1, 10.08], [-6.62, -3.82, 10.16], [-4.73, -9.61, 10.73], [-4.73, -4.09, 11.86], [-6.62, -9.29, 12.42], [-4.73, -1.61, 12.52], [-6.62, -6.8, 13.0], [-6.62, -1.34, 14.22], [-4.73, -7.06, 14.7], [-6.62, -3.84, 14.81], [-4.73, -9.56, 15.29], [-4.73, -4.11, 16.51], [-6.62, -9.29, 16.99], [-4.73, -1.61, 17.09], [-6.62, -6.8, 17.57], [-6.62, -1.34, 18.79], [-4.73, -7.06, 19.27], [-6.62, -3.84, 19.38], [-4.73, -9.56, 19.86], [-4.73, -4.11, 21.08], [-6.62, -9.29, 21.56], [-4.73, -1.61, 21.66], [-6.62, -6.8, 22.14], [-6.62, -1.34, 23.36], [-4.73, -7.06, 23.84], [-6.65, -3.86, 24.08], [-4.69, -9.58, 24.42], [-4.7, -4.04, 25.75], [-6.68, -9.2, 26.02], [-4.72, -1.47, 26.03], [-7.33, -6.36, 27.57], [-6.54, -0.45, 27.51], [-4.93, -9.13, 29.29], [-6.57, -3.94, 28.12], [-5.04, -5.33, 29.32], [-8.52, -10.39, 6.59], [-10.41, -9.37, 7.95], [-0.95, -1.71, 7.87], [-2.84, -6.8, 8.41], [-2.84, -1.33, 9.55], [-8.52, -7.1, 10.08], [-2.84, -3.82, 10.16], [-8.52, -9.61, 10.73], [-8.52, -4.09, 11.86], [-10.41, -9.29, 12.42], [-0.95, -1.61, 12.52], [-2.84, -6.8, 13.0], [-2.84, -1.34, 14.22], [-8.52, -7.06, 14.7], [-2.84, -3.84, 14.81], [-8.52, -9.56, 15.29], [-8.52, -4.11, 16.51], [-10.41, -9.29, 16.99], [-0.95, -1.61, 17.09], [-2.84, -6.8, 17.57], [-2.84, -1.34, 18.79], [-8.52, -7.06, 19.27], [-2.84, -3.84, 19.38], [-8.52, -9.56, 19.86], [-8.52, -4.11, 21.08], [-10.41, -9.29, 21.56], [-0.95, -1.61, 21.66], [-2.84, -6.8, 22.14], [-2.84, -1.34, 23.36], [-8.52, -7.06, 23.84], [-2.84, -3.82, 23.88], [-8.55, -9.59, 24.34], [-8.62, -4.05, 25.68], [-10.35, -9.2, 26.13], [-0.98, -1.42, 26.28], [-4.82, -7.15, 27.68], [-2.94, -0.38, 27.47], [-8.77, -7.29, 29.42], [-3.36, -2.88, 29.3], [-8.72, -2.71, 30.29], [-5.06, -9.38, 41.58], [-7.58, -0.66, 41.58], [-10.1, -9.38, 39.78], [-5.06, -9.38, 37.64], [-7.58, -0.65, 37.64], [-10.1, -9.4, 35.48], [-5.04, -9.4, 33.4], [-7.59, -0.65, 33.31], [-10.16, -9.37, 31.08], [-5.06, -0.66, 41.58], [-3.8, -2.84, 41.58], [-2.53, -0.65, 39.78], [-5.06, -0.65, 37.64], [-3.8, -2.83, 37.64], [-2.54, -0.64, 35.45], [-5.05, -0.65, 33.03], [-3.8, -2.83, 33.5], [-2.66, -0.32, 30.91], [-5.06, -5.02, 41.58], [-3.8, -7.2, 41.58], [-2.53, -5.01, 39.78], [-5.06, -5.01, 37.64], [-3.8, -7.2, 37.64], [-2.52, -5.01, 35.47], [-5.05, -5.04, 33.37], [-3.79, -7.24, 33.2], [-2.56, -5.18, 31.11], [-1.27, -2.84, 41.58], [-7.58, -5.02, 41.58], [-6.31, -2.83, 39.78], [-1.27, -2.83, 37.64], [-7.58, -5.01, 37.64], [-6.36, -2.83, 35.42], [-1.31, -2.81, 33.06], [-7.59, -5.01, 33.33], [-6.03, -2.92, 31.02], [-8.84, -7.2, 41.58], [-7.58, -9.38, 41.58], [-6.31, -7.19, 39.78], [-8.84, -7.2, 37.64], [-7.58, -9.38, 37.64], [-6.29, -7.19, 35.48], [-8.85, -7.2, 33.48], [-7.59, -9.36, 33.26], [-6.36, -7.25, 31.17]], "largest_force_eV_per_A": 0.048}, "notes_on_the_results": {"warnings": ["The joined cell has rearranged, moving an atom of Se in GeSe by 2.3 Å, and another search could end elsewhere.", "The crystals have begun to react or mix, and the values include that. These atoms have lost at least half of their shortest bonds to their own crystal, and are bonded to the other: 2 Se of GeSe (from Ge to La).", "The calculated cell of GeSe differs in shape from its measured one by over 5%, so the fit and the strains may not be the real crystal's."]}, "run_times": ["structure search with the learned potential PET-MAD and D3 (125 atoms): 295 s on 16 vCPUs (Intel Xeon).", "r²SCAN+rVV10 potentials and edges of a bulk crystal in our DFT code (8 atoms): 7 s on 16 vCPUs (AMD EPYC).", "HSE06 band edges of a bulk crystal in our DFT code (8 atoms): 10 s on 16 vCPUs (AMD EPYC).", "r²SCAN+rVV10 relaxation of a slab in our DFT code, 3 runs (80 to 125 atoms): 105 to 1,512 s each on 16 vCPUs (AMD EPYC, Intel Xeon).", "r²SCAN+rVV10 single point of a slab in our DFT code, 2 runs (125 atoms): 498 to 589 s each on 60 vCPUs (AMD EPYC, Intel Xeon).", "r²SCAN+rVV10 single point of a slab in our DFT code (80 atoms): 251 s on 16 vCPUs (Intel Xeon).", "r²SCAN+rVV10 relaxation of a slab in our DFT code, 2 runs (45 atoms): 129 to 411 s each on 16 vCPUs (AMD EPYC).", "r²SCAN+rVV10 single point of a slab in our DFT code, 2 runs (45 atoms): 277 to 393 s each on 16 vCPUs (AMD EPYC)."]}